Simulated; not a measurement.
{"formula": "YAl8", "space_group": "I4/mmm", "property": "electric field gradients and quadrupole couplings", "method": {"name": "r²SCAN", "program": "dft", "known_error": "In our tests on 74 crystals, 83 quadrupole couplings of various elements lay typically 10% from the measured ones, and within 25% four times in five, though small ones can be far off."}, "notes": ["The gradients are for atoms at rest. Vzz is the tensor's principal value of largest size. A coupling is the size of eQVzz/h, for the isotope's tabulated quadrupole moment Q (Stone, IAEA, INDC(NDS)-0833, 2021). A site's number counts its element's sites in the structure's order."], "caution": "Some of these results are doubtful; see the notes after them.", "values": {"sites": {"Y": {"Vzz_1e21_V_per_m2": -1.19, "asymmetry": 0.0}, "Al1": {"Vzz_1e21_V_per_m2": 1.04, "asymmetry": 0.55, "Vzz_axis": "at right angles to c", "isotope": "27Al", "quadrupole_coupling_size_MHz": 3.69, "highest_NQR_line_MHz": 1.05}, "Al2": {"Vzz_1e21_V_per_m2": 0.81, "asymmetry": 0.97, "isotope": "27Al", "quadrupole_coupling_size_MHz": 2.87, "highest_NQR_line_MHz": 0.764}}}, "structure": {"cell": {"a": 8.776, "c": 4.149}, "sites": [["Y", "2a", 0, 0, 0], ["Al", "8h", 0.3214, 0.3214, 0], ["Al", "8i", 0.3445, 0, 0]], "relaxed_in": "r²SCAN", "starting_structure": "a calculated one from the Alexandria database"}, "ground_state": {"method": "r²SCAN", "program": "dft", "energy_above_hull_meV_per_atom": 123, "magnetic_order": "none"}, "notes_on_the_results": {"notes": ["By Löwdin's projections, Al1's p orbital along the axis of Vzz holds 0.62 electrons, and the two across it 0.69 each on average; Al2's p orbital along the axis of Vzz holds 0.67 electrons, and the two across it 0.71 each on average. These counts move charge from anions to cations, so they compare only between sites with like neighbours, and to about 0.03 electron. In our tests an imbalance of under 0.2 electron followed the gradient poorly.", "At Y, a coarser mesh of k-points may change the gradient by up to a quarter, or by 0.04 × 10²¹ V/m² where it is small.", "Where the asymmetry is near 1, Vzz's sign and axis say little."]}, "run_times": {"this_property": ["r²SCAN single point with electric field gradients (9 atoms, 2,560 k-points): 9 s on 16 vCPUs (Intel Xeon).", "r²SCAN single point with electric field gradients (9 atoms, 1,215 k-points): 14 s on 4 vCPUs (Intel Xeon).", "r²SCAN single point (9 atoms, 648 k-points): 13 s on 4 vCPUs (Intel Xeon).", "Together these used 4.2 vCPU-minutes."]}}